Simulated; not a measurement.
{"formula": "SrCaMgAs2", "space_group": "Cmc2_1", "property": "vacancy", "of": {"defect": "As vacancy", "site": ["As", "4a", 0, 0.1695, 0.5476], "charge": 0}, "method": {"name": "r²SCAN+rVV10 supercell, relaxed in a fixed cell", "program": "dft", "known_error": "In 25 pure metals the vacancy's energy was 0.3 eV from the measured one on average and up to 1.1 eV off, and five vacancies other than O's in compounds with a gap were 0.2 to 1.1 eV too low; no alloy or metallic compound was checked, and of magnetic compounds only two oxides, whose O vacancies were 0.3 and 0.9 eV too high."}, "notes": ["It is in a supercell of 60 atoms that repeats every 12.9 Å.", "In the compound the chemical potential of As is at most its element's, and wherever it is lower, the vacancy costs less by as much.", "This functional tends to spread electrons that may really be localised, with a distortion and a deep level, and no starting structure was made to localise a single one.", "Only the neutral defect was calculated, though in a crystal with a gap a charged one may cost less.", "An element's sites are numbered in the order in which the structure lists them.", "The remaining notes are on the crystal's structure and ground state.", "The gap in r²SCAN+rVV10 is typically 20 to 30% too narrow, by our tests."], "values": {"formation_energy_with_its_atom_put_in_its_element_eV": 4.19, "the_same_with_no_atom_moved_eV": 4.38, "element_as": "grey As (space group R-3m)", "change_of_net_moment_muB": null}, "structure": {"cell": {"a": 4.376, "b": 16.999, "c": 7.066}, "sites": [["Sr", "4a", 0, 0.1994, 0], ["Ca", "4a", 0, 0.0282, 0.309], ["Mg", "4a", 0, 0.404, 0.1455], ["As", "4a", 0, 0.1695, 0.5476], ["As", "4a", 0, 0.4419, 0.519]], "relaxed_in": "r²SCAN+rVV10", "starting_structure": "a calculated one, made by putting other elements into a structure from the Materials Project or the Crystallography Open Database and relaxing it with the learned potential PET-OMat"}, "ground_state": {"method": "r²SCAN+rVV10", "program": "dft", "energy_above_hull_meV_per_atom": 0, "magnetic_order": "none"}, "notes_on_the_results": {"notes": ["Of the sites that DFT relaxed, the cheapest is As1.", "Relaxing moves the nearest atoms: 2 Mg by 0.12 Å inwards; 1 Ca by 0.02 Å outwards.", "It has no moment in this cell, where both spins share an odd number of electrons equally, though a lone vacancy would have at least one unpaired. A state with 0.5 μB lies 0.04 eV lower in this cell. It was set aside, since it lies higher once each has its estimated correction for band filling. That estimate is rough for such a vacancy, so its moment is unsure. The crystal's gap in r²SCAN+rVV10 is 1.27 eV, and the vacancy leaves 1.0 electrons in the conduction band or near it. Electrons or holes crowd the band of so small a cell, and an estimate of that, 0.18 eV, has been taken off the energy. Even so, the vacancy's energy can lie 0.5 eV from a lone one's.", "A learned potential (PET-OMat) gave DFT its first guesses, and found no other low minimum by pushing the atoms around this vacancy. Also relaxed: As2, 0.18 eV higher (its largest move is Mg's 0.10 Å and its highest filled level lies about 1.5 eV above the valence band)."]}, "run_times": {"this_property": ["The learned potential PET-OMat, relaxations of a supercell with a vacancy (59 atoms, 2 defect positions): 56 s on 16 vCPUs (AMD EPYC).", "r²SCAN+rVV10 relaxation in a fixed cell, 5 runs (4 k-points): from 20 s (60 atoms, 4 steps) to 57 s (59 atoms, 6 steps) on 16 vCPUs, summing to 3.3 min.", "r²SCAN+rVV10 single point, 7 runs (59 atoms): from 12 s (4 k-points) to 2.4 min (4 k-points, spin-polarised) on 16 vCPUs, summing to 8.1 min.", "r²SCAN+rVV10 single point, 2 runs (10 atoms): 10 s (24 k-points) and 18 s (96 k-points) on 4 vCPUs (Intel Xeon).", "Together these used 3.3 vCPU-hours.", "Its runs, timed or not, include those on the perfect crystal, but not any shared ones behind its element's energy."]}}